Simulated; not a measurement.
{"formula": "Sc2MgGeC", "space_group": "P4/mmm", "property": "electric field gradients and quadrupole couplings", "method": {"name": "r²SCAN", "program": "dft", "known_error": "In our tests on 74 crystals, 83 quadrupole couplings of various elements lay typically 10% from the measured ones, and within 25% four times in five, though small ones can be far off."}, "notes": ["The gradients are for atoms at rest. Vzz is the tensor's principal value of largest size. A coupling is the size of eQVzz/h, for the isotope's tabulated quadrupole moment Q (Stone, IAEA, INDC(NDS)-0833, 2021)."], "caution": "Some of these results are doubtful; see the notes after them.", "values": {"sites": {"Sc": {"Vzz_1e21_V_per_m2": -12.4, "asymmetry": 0.08, "Vzz_axis": "at right angles to c (towards a neighbouring C)", "isotope": "45Sc", "quadrupole_coupling_size_MHz": 65.9, "highest_NQR_line_MHz": 14.1}, "Mg": {"Vzz_1e21_V_per_m2": -5.08, "asymmetry": 0.0, "isotope": "25Mg", "quadrupole_coupling_size_MHz": 24.4, "highest_NQR_line_MHz": 7.33}, "Ge": {"Vzz_1e21_V_per_m2": -0.91, "asymmetry": 0.0, "isotope": "73Ge", "quadrupole_coupling_size_MHz": 4.32, "highest_NQR_line_MHz": 0.72}, "C": {"Vzz_1e21_V_per_m2": 1.31, "asymmetry": 0.0}}}, "structure": {"cell": {"a": 4.469, "c": 4.239}, "sites": [["Sc", "2e", 0, 0.5, 0.5], ["Mg", "1a", 0, 0, 0], ["Ge", "1c", 0.5, 0.5, 0], ["C", "1b", 0, 0, 0.5]], "relaxed_in": "r²SCAN", "starting_structure": "a calculated one from the Open Quantum Materials Database"}, "ground_state": {"method": "r²SCAN", "program": "dft", "energy_above_hull_meV_per_atom": 0, "magnetic_order": "none"}, "notes_on_the_results": {"notes": ["Among the atoms of Sc, Vzz lies along 2 different directions.", "At Mg, Ge and C, a coarser mesh of k-points may change the gradient by up to a quarter, or by 0.04 × 10²¹ V/m² where it is small."]}, "run_times": {"this_property": ["r²SCAN single point with electric field gradients, 2 runs (5 atoms): 12 s (2,178 k-points) and 36 s (4,394 k-points) on 4 vCPUs (AMD EPYC)."]}}